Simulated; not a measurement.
{"property": "core-level binding energies and their shifts (XPS)", "surface": "hydroxylated α-Al₂O₃(1-102), with 4.1 terminal OH and 4.1 bridging OH per nm²", "species": "HF (hydrogen fluoride), after a reaction on the surface. It is split into F (bonded to the surface's Al) and H (bonded to the surface's O). Within the adsorbate 1 F–H bond opened. Within the slab 1 Al–O bond opened and 1 Al–O bond formed.", "structure_from": "r²SCAN+rVV10 in our DFT code relaxed it, after a search with a learned potential. That search was for the whole adsorbate and met this product on the way, so other products may lie lower, and the barrier to it wasn't calculated. In that functional it lies at -2.61 eV from the clean slab and the free adsorbate.", "series": ["Core levels of the products of the adsorption of the hydrides of C, N, O and F on hydroxylated α-Al₂O₃(1-102), with 4.1 terminal OH and 4.1 bridging OH per nm², changing the element", "Core levels of the products of the adsorption of the hydrogen halides on hydroxylated α-Al₂O₃(1-102), with 4.1 terminal OH and 4.1 bridging OH per nm², changing the halogen", "Core levels of the products of the adsorption of HF on hydroxylated Al₂O₃, changing its form and face", "Core levels of the products of the adsorption of HF on α-Al₂O₃(1-102), changing how the surface is ended"], "slab": "The slab was cut from the bulk crystal, with 3 layers of five planes, of which the lowest is held. Water was split on it, at places that were sought with the learned potential PET-MAD and ranked in r²SCAN+rVV10. Its back has the same ending, which is held too. Here its cell has 21 H, 100 O, 60 Al and F in all, on 1.22 nm², which makes 0.82 of the added species per nm². The clean face is metastable, as a rearranged form of a slab of 180 atoms lies about 0.3 eV lower in r²SCAN+rVV10.", "definition": "A binding energy is the energy that takes one electron out of that atom's core shell, with the other electrons relaxed and the nuclei held, as in the main line of an X-ray photoelectron spectrum (XPS). It counts from the clean face's vacuum level, with the substrate's own lines held where they are on the clean face, as spectra are aligned in practice. A measured spectrum counts from the sample's Fermi level, and so lies several eV lower, so it's the distances between the lines here, the substrate's included, that compare with one. A shift is this line less the other, so that a positive one is a higher binding energy. Its initial-state part is the change in the depth of the shell's Kohn–Sham level without a hole, and its final-state part is the rest, which is negative where the hole is better screened. Satellites, multiplets and vibrations are left out.", "method": "Plane-wave PAW DFT in VASP 6.6.1, in r²SCAN, HSE06 and PBEsol, all on that one structure, with a cutoff of 450 eV, real-space projectors, Gaussian smearing of 0.05 eV, the Γ point, and the Coulomb kernel cut off across the vacuum. The PAW files are H, O, Al_GW and F. Each energy is the difference of two self-consistent total energies, with and without the hole (ΔSCF). The hole is spherical and has no spin, and the rest of the core is frozen. The runs have no spin. The electron leaves the slab. Our own classical correction turns the thin slab, with a hole in every cell, into a thick solid with one hole. It treats the hole as a charge in a layered dielectric (after Komsa and Pasquarello, Phys. Rev. Lett. 110, 095505, 2013), whose permittivity is the slab's own answer to a field in r²SCAN. With a hole the bands' fillings are held, with few or no empty bands, so VASP's warnings of too few bands and of their order are expected. The energy is minimised until a step gains under 3 meV, or for at most 16 steps (twice, if those still gain over 30), in PBEsol from the ground state's orbitals, and then in each other functional from the last one's. That aims at the state which grows out of the ground state, though where the hole pulls an empty level down, electrons can drift into it. Charges are Bader's, from critic2, and count the hole's own. They're only a rough guide to a shift, since a hole makes its atom's basin swell, and the border between two atoms of one element moves easily. So a species' gain of Bader electrons overstates what the hole draws from the slab, most of all where its atom is bonded to the surface. A bond here is a distance within about 0.4 Å of the sum of two covalent radii.", "scale": "The calculation gives only differences, so each functional is made to match one measured line of each element, which no shift depends on: F 1s at 694.31 eV in HF gas (as given by Beach, 1985); Al 2p3/2 at 72.7 eV from the Fermi level in aluminium (as given by Preobrajenski et al., 2021), with HSE06 made to match r²SCAN on AlCl3 gas instead; O 1s at 539.9 eV in H2O gas (as given by Ozaki et al., 2016). ", "known_errors": "Our lab check was on OH, water and small molecules on oxides, half of them on TiO₂. r²SCAN missed 14 measured shifts between two lines of one element in one sample by 0.30 eV on average, or 11% of their mean size (HSE06 by 0.31 eV and PBEsol by 0.29 eV), and by 1.1 at most, and had the right sign in 14 of the 14 of 0.2 eV or more. It missed 4 distances between lines of unlike elements by 0.34 eV on average, or 0.16% (HSE06 by 0.26 eV and PBEsol by 0.53 eV), and by 0.5 at most. That met our own marks. It had no case like this one, with such a species on this sort of substrate, so these values' errors may be larger. The scale of Al is set in a metallic crystal, and carries over to other materials less well. On such scales r²SCAN's binding energies of gases were off from measurements by -0.1 to +0.1 eV for Sn, -1.2 to -0.3 eV for Ti, -1.1 to -0.3 eV for Cr, +0.3 to +0.4 eV for Fe and +0.2 to +0.9 eV for Co (at most 0.3%), and no other element was tested. A distance between such a line and another element's has that error too, and shifts between like compounds should be surer. On the molecules by which we chose the PAW files, r²SCAN's shifts differed on average from those of all-electron PySCF, whose whole core relaxes, by 0.03 eV for F (3%; 8 molecules; 0.01 eV in the final-state part alone), 0.15 eV for Al (6%; 6 molecules; 0.09 eV in the final-state part alone) and 0.03 eV for O (2%; 8 molecules; 0.05 eV in the final-state part alone). In tests on a few insulators and semiconductors, a line moved by 0.03 eV on average and 0.16 at most with the holes twice as far apart, at the same coverage (21 holes, in PBEsol); by 0.03 eV on average and 0.10 at most with a thicker slab (9 holes, in PBEsol); by 0.01 eV on average and 0.08 at most with a finer k-mesh (15 holes, in PBEsol); by 0.03 eV on average and 0.13 at most with a cutoff of 600 eV and exact projectors (9 holes, in r²SCAN). Between our thin slabs of one compound, the distance of the substrate's own lines from each other varies by up to about 0.4 eV (0.7 in SrTiO₃). No shift of a surface species from a free molecule was checked against measurements, and such a one also has the error of the face's vacuum level. The lines are for this coverage, and include the field of the species in the other cells. In three PBEsol tests outside metals, a quarter of the coverage moved a line by 0.14 to 0.37 eV, or 14 to 27% of the species' change to the vacuum level. A line also depends on its structure: bonds 0.02 Å shorter moved one molecule's Hf 4f by 0.22 eV.", "substrate": {"about": "Its own lines are of a hole on one atom near the clean slab's middle, which is only 6 Å under its outermost atoms, moved by their initial-state shifts to the mean of that element's atoms there.", "binding_energy_eV": {"Al 2p3/2": {"r²SCAN": 78.97, "HSE06": 78.89, "PBEsol": 78.68}, "O 1s": {"r²SCAN": 535.82, "HSE06": 535.76, "PBEsol": 535.87}}, "electronic_permittivity_in_the_slab's_middle_in_r²SCAN": 3.1, "change_of_the_vacuum_level_from_the_clean_face's_in_r²SCAN_eV": 0.03}, "lines": [{"line": "F 1s", "atom": "F1", "which_is": "F, bonded to Al of the surface", "atoms_like_it_with_itself": 1, "bond_lengths_ang": {"surface Al": [1.75]}, "hydrogen_bonds": ["accepted from O, 1.90 Å from the H", "accepted from O, 1.79 Å from the H"], "height_over_the_clean_face's_outermost_heavy_atom_ang": 0.0, "binding_energy_eV": {"r²SCAN": 689.87, "HSE06": 689.78, "PBEsol": 689.87}, "shifts": [{"from": "free HF's F bonded to H", "eV": {"r²SCAN": -4.44, "HSE06": -4.54, "PBEsol": -4.44}, "initial-state_part_in_r²SCAN_eV": -1.61, "final-state_part_in_r²SCAN_eV": -2.83}], "in_r²SCAN": {"bader_charge_without_and_with_the_hole_e": [-0.86, -0.03], "species'_gain_of_bader_electrons_with_the_hole": 0.16, "correction_for_the_hole's_images_already_included_eV": 2.86}}, {"line": "Al 2p3/2", "atom": "Al2", "which_is": "surface Al bonded to 5 O, and to F of the species", "atoms_like_it_with_itself": 1, "bond_lengths_ang": {"O": [1.87, 1.89, 1.95, 1.96, 2.04], "species F": [1.75]}, "height_over_the_clean_face's_outermost_heavy_atom_ang": -1.6, "binding_energy_eV": {"r²SCAN": 79.35, "HSE06": 79.3, "PBEsol": 79.06}, "shifts": [{"from": "the substrate's own line", "eV": {"r²SCAN": 0.38, "HSE06": 0.41, "PBEsol": 0.38}, "initial-state_part_in_r²SCAN_eV": 0.06, "final-state_part_in_r²SCAN_eV": 0.32}], "in_r²SCAN": {"bader_charge_without_and_with_the_hole_e": [2.52, 2.99], "correction_for_the_hole's_images_already_included_eV": 2.7}}, {"line": "O 1s", "atom": "O3", "which_is": "surface O bonded to 2 H and Al", "atoms_like_it_with_itself": 1, "bond_lengths_ang": {"H": [0.98, 1.01], "Al": [1.89]}, "hydrogen_bonds": ["donated to O, 1.62 Å from the H", "donated to F, 1.79 Å from the H"], "height_over_the_clean_face's_outermost_heavy_atom_ang": 0.1, "binding_energy_eV": {"r²SCAN": 538.46, "HSE06": 538.45, "PBEsol": 538.32}, "shifts": [{"from": "the substrate's own line", "eV": {"r²SCAN": 2.64, "HSE06": 2.69, "PBEsol": 2.46}, "initial-state_part_in_r²SCAN_eV": 1.43, "final-state_part_in_r²SCAN_eV": 1.21}], "in_r²SCAN": {"bader_charge_without_and_with_the_hole_e": [-1.48, -0.95], "correction_for_the_hole's_images_already_included_eV": 2.89}}, {"line": "Al 2p3/2", "atom": "Al4", "which_is": "surface Al bonded to 6 O", "atoms_like_it_with_itself": 1, "bond_lengths_ang": {"O": [1.78, 1.87, 1.89, 1.96, 2.0, 2.03]}, "height_over_the_clean_face's_outermost_heavy_atom_ang": -1.6, "binding_energy_eV": {"r²SCAN": 79.21, "HSE06": 79.16, "PBEsol": 78.92}, "shifts": [{"from": "the substrate's own line", "eV": {"r²SCAN": 0.24, "HSE06": 0.27, "PBEsol": 0.24}, "initial-state_part_in_r²SCAN_eV": -0.03, "final-state_part_in_r²SCAN_eV": 0.27}], "in_r²SCAN": {"bader_charge_without_and_with_the_hole_e": [2.51, 2.97], "correction_for_the_hole's_images_already_included_eV": 2.71}}], "agreement_of_the_functionals": {"shifts_whose_sign_they_agree_on": 4, "shifts_whose_sign_they_disagree_on": 0, "their_mean_span": "0.10 eV, or 5% of the shifts' mean size"}, "clean_face's_top_atoms'_binding_energies_in_r²SCAN_eV": ["O bonded to H and Al, 0.0 Å deep: 536.35", "Al bonded to 6 O, 1.5 Å deep: 79.19", "O bonded to H and 3 Al, 1.3 Å deep: 537.24", "Al bonded to 5 O, 1.8 Å deep: 79.44", "O bonded to 3 Al, 1.4 Å deep: 534.99", "O bonded to 4 Al, 2.3 Å deep: 535.87", "Al bonded to 6 O, 3.1 Å deep: 79.00", "O bonded to 4 Al, 3.5 Å deep: 535.55", "O bonded to 4 Al, 3.5 Å deep: 536.12"], "structure": {"about": "In Å, with z along the outward normal. The atoms with lines are numbered, and the rest of the species and the slab's nearest atoms follow.", "cell_ang": [[10.798, 0.0, 0.0], [0.674, 11.272, 0.0], [0.0, 0.0, 24.0]], "atoms": ["F1 0.00 0.00 0.00", "Al2 0.65 -0.46 -1.56", "O3 -1.99 -1.78 0.14", "Al4 -2.66 -1.47 -1.60", "H -1.12 -1.36 0.28", "H -1.94 -2.77 0.29", "O -3.66 -0.01 -1.35", "O -1.13 -0.67 -2.33", "O 0.56 -2.31 -1.37", "O 2.52 -0.44 -1.26", "H -1.37 1.18 -0.59", "O 0.54 1.35 -2.28", "O -4.14 -2.71 -1.26", "O -3.48 -1.59 -3.42", "O -1.89 -3.20 -2.30", "O 1.12 -1.10 -3.44", "H -3.85 -3.36 -0.58", "H 2.90 -1.09 -0.60", "O -2.35 -4.33 0.08", "Al -0.41 -2.35 -3.03", "Al -3.68 -3.48 -3.08", "Al -4.52 -0.10 -3.03", "O -1.68 1.83 -1.25", "Al -1.28 0.99 -3.12", "Al 2.93 -1.25 -3.12", "O -3.06 1.15 -3.45", "H -2.39 -4.94 0.81", "O 3.11 0.68 -3.47"]}, "run_times": ["the ground state of a slab in VASP, in PBEsol and then r²SCAN and then HSE06, with its answer to a field (182 atoms): 1,984 s on 16 vCPUs (AMD EPYC).", "a core hole of a slab in VASP, in PBEsol and then r²SCAN and then HSE06, 4 runs (182 atoms): 745 to 990 s each on 16 vCPUs (Intel Xeon)."]}